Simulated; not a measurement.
{"formula": "Sc6PSe2S3", "space_group": "C2/m", "property": "plasma frequency and Fermi velocity", "method": {"name": "r²SCAN", "program": "The DFT code and BoltzTraP2 26.3.1", "known_error": "In our tests on 28 metals, its plasma frequencies missed the measured ones by 13% in the median and were mostly too high, most of all in the magnets Fe and FeSn, at 1.7 and 2.6 times the measured."}, "notes": ["BoltzTraP2 interpolated the bands from 1957 irreducible k-points. The sums over the Fermi surface are at 300 K, without spin–orbit coupling. The plasma frequency is Drude's, unscreened. All electrons are taken to have one mean free path λ, which isn't calculated. Correlations that make electrons heavier are left out."], "structure": {"cell": {"a": 6.524, "b": 11.3, "c": 6.49, "beta": 109.56}, "sites": [["Sc", "4i", 0.2237, 0, 0.7414], ["Sc", "8j", 0.2416, 0.156, 0.2599], ["P", "2a", 0, 0, 0], ["Se", "4g", 0, 0.334, 0], ["S", "2d", 0, 0.5, 0.5], ["S", "4h", 0, 0.1723, 0.5]], "relaxed_in": "r²SCAN", "starting_structure": "a calculated one from the Alexandria database"}, "values": {"plasma_frequency_eV": 3.38, "rms_fermi_velocity_1e5_m_per_s": 4.64, "resistivity_times_mean_free_path_1e-16_ohm_m2": 21.2, "lowest_plasma_frequency_eV": 2.78, "highest_plasma_frequency_eV": 3.96, "resistivity_times_mean_free_path_along_best_axis_1e-16_ohm_m2": 16.1, "resistivity_times_mean_free_path_along_worst_axis_1e-16_ohm_m2": 30.1}, "ground_state": {"method": "r²SCAN", "program": "dft", "energy_above_hull_meV_per_atom": 27, "magnetic_order": "none"}, "notes_on_the_results": {"notes": ["The plasma frequency is 3.96 eV at 4° from [101], 3.31 along b and 2.78 at 4° from [10−1], with a root mean square of 3.38. On their own k-mesh, these sums have 0.38 states per eV and atom at the Fermi level.", "The resistivity times λ is 16.1 × 10⁻¹⁶ Ω m² at 4° from [101], 21.8 along b and 30.1 at 4° from [10−1], with a harmonic mean of 21.2."]}, "run_times": {"this_property": ["r²SCAN single point with band energies, 7 runs (12 atoms, 6×6×6 k-mesh): from 11 s (bands at 94 k-points) to 59 s (bands at 1,957 k-points) on 16 vCPUs (AMD EPYC), summing to 2.8 min.", "BoltzTraP2, band interpolation and Boltzmann transport, 4 runs (12 atoms, 6 bands): from 4 s (94 irreducible k-points) to 26 s (1,957 irreducible k-points) on 4 vCPUs (AMD EPYC), summing to 39 s.", "Together these used 47 vCPU-minutes."]}}